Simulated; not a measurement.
{"formula": "Rh2MnGa", "space_group": "Fm-3m", "property": "surface energy and work function", "of": {"face": "(1 1 1)", "terminations": ["Rh, with Ga at 0.86 Å beneath it as cut", "Mn, with Rh at 0.88 Å beneath it as cut"]}, "method": {"name": "r²SCAN on a slab", "program": "dft", "known_error": "In our r²SCAN tests on four faces of Fe and Ni, work functions were 0.25 to 1.0 eV too low, and Fe's mean surface energy matched measurement; other magnets' are untested."}, "notes": ["The slab was started in the crystal's magnetic order, and no other was tried at the face.", "The surface stress is rough: in our test on one face of a metal, it went from 0.8 to 1.9 N/m with the mesh and the thickness.", "The moments are sizes, for each element's outermost atoms, however deep those lie. Each is within a sphere whose radius is about 0.4 of its atom's shortest bond, so a change in that bond at the face changes the value by that alone.", "The cut breaks 25.5 Rh–Mn (2.61 Å), 19.1 Mn–Ga (3.01 Å), 19.1 Rh–Rh (3.02 Å) and 12.7 Rh–Ga (2.62 Å) bonds per nm², for the two new faces together.", "The slab's two sides differ, so its energy and stress are their means, and any pair of numbers is in the order of the terminations.", "The slab is bare and stoichiometric. A learned potential (PET-OMat) chose its cut and starting positions, from which r²SCAN relaxed it, with its middle held. A reconstruction may have been missed, and no other thickness was tried.", "The remaining notes are on the crystal's structure and ground state.", "r²SCAN can give a metal moments that are too large, or that the real one lacks, and can choose the wrong order."], "caution": "The crystal's structure or ground state is in some doubt; see the notes after the results.", "values": {"mean_surface_energy_J_per_m2": 2.24, "work_function_eV": [4.37, 3.94], "mean_tensile_surface_stress_averaged_over_directions_N_per_m": 2.5, "outer_atoms_move_out_from_slab_middle_A": [{"Rh": -0.21}, {"Mn": 0.01}], "moment_within_spheres_of_topmost_atoms_μB": [{"Mn": 3.59}, {"Mn": 4.2}], "their_moment_within_spheres_in_the_crystal_μB": [{"Mn": 3.88}, {"Mn": 3.88}]}, "structure": {"cell": {"a": 6.025}, "sites": [["Rh", "8c", 0.25, 0.25, 0.25], ["Mn", "4a", 0, 0, 0], ["Ga", "4b", 0.5, 0.5, 0.5]], "relaxed_in": "r²SCAN", "starting_structure": "a calculated one from the Open Quantum Materials Database", "slab": {"atoms": 16, "thickness_A": 13.9, "surface_cell": {"a": 4.26, "b": 4.26, "gamma": 120.0}}}, "ground_state": {"method": "r²SCAN", "program": "dft", "energy_above_hull_meV_per_atom": 0, "magnetic_order": "antiferromagnetic"}, "notes_on_the_results": {"notes": ["Another cut of this face gives 2.32 J/m², as the mean of its two sides.", "Another cut of this face gives 2.26 J/m².", "The remaining notes are on the crystal's structure and ground state.", "In its magnetic order, a distortion strains the crystal by up to 0.2%, which is averaged out in the structure that is given."]}, "run_times": {"this_property": ["The learned potential PET-OMat, first guess at the structure, which DFT may not use (8 atoms): 10 s on 4 vCPUs (Intel Xeon).", "The learned potential PET-OMat, screening and relaxations of candidate slabs, 3 runs (at most 96 atoms): from 45 s (1 face) to 68 s (8 faces) on 16 vCPUs, summing to 2.8 min.", "r²SCAN relaxation in a fixed cell, 5 runs (spin-polarised, cell with vacuum): from 43 s (16 atoms, 81 k-points, 4 steps) to 4.5 min (32 atoms, 45 k-points, 5 steps) on 16 vCPUs (Intel Xeon), summing to 11 min.", "r²SCAN single point, 9 runs (spin-polarised): from 18 s (8 atoms, 1,690 k-points) to 4.7 min (32 atoms, 104 k-points, cell with vacuum) on 16 vCPUs (Intel Xeon), summing to 19 min.", "Together these used 8.7 vCPU-hours.", "These runs were for 5 cuts of its faces together."]}}